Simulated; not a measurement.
{"formula": "AgCd2GaSe4", "space_group": "Pmn2_1", "property": "lattice thermal conductivity", "of": {"temperature_K": 300}, "method": {"name": "the phonons' Boltzmann equation with three-phonon, four-phonon and isotope scattering, and wave-like tunnelling between branches, on forces from r²SCAN+rVV10", "program": "The DFT code, phono3py 4.13 and FourPhonon 1.3, with our own scripts for the force constants", "known_error": "In our test of r²SCAN near 300 K on 44 crystals that are bonded in three dimensions, it lay typically 13% above single crystals' measured values and 50% above polycrystals', and one in ten was off by a factor of 2."}, "notes": ["The crystal is taken as perfectly ordered, and any mixing of its elements on one kind of site, as in a solid solution, would usually lower the conductivity, and greatly if their masses differ widely.", "The conductivity is a mean over directions, for the perfect lattice as it is at 0 K, whether or not that survives to this temperature.", "The force constants were fitted to the forces in 86 randomly displaced supercells, with Born charges found by perturbation theory with r²SCAN.", "The strongest bonds set the cubic forces' share, which says little of a loosely held atom.", "The carriers' medians are weighted by the heat that each mode carries, and that of the free path needn't be the product of the other two. These medians follow whichever modes still carry the heat, so more scattering can raise them.", "Branches are counted from the lowest at each wavevector.", "The phonons' mesh has 441 wavevectors, and a listed mode's share of the heat is that of all its equivalent wavevectors together. The modes nearest Γ also stand for the longer waves that the mesh misses, so their shares, and those of the lowest frequencies, depend on the mesh. The four-phonon rates are sampled at random, so the lifetime and share of a mode that is scattered mostly that way can be far off.", "Tunnelling between branches is in the conductivity, and is left out of the shares of the heat and of the medians.", "An element's sites are numbered in the order in which the structure lists them.", "Wavevectors q are in the reciprocal axes of the conventional cell.", "The remaining notes are on the crystal's structure and ground state.", "r²SCAN+rVV10 puts Cu's and Ag's filled d levels too high, so such a compound's gap is typically 0.6 to 1.1 eV too narrow, and can close."], "structure": {"cell": {"a": 8.481, "b": 7.217, "c": 6.912}, "sites": [["Ag", "2a", 0, 0.1579, 0], ["Cd", "4b", 0.2466, 0.3252, 0.495], ["Ga", "2a", 0, 0.8228, 0.4997], ["Se", "2a", 0, 0.1367, 0.6183], ["Se", "2a", 0, 0.822, 0.1513], ["Se", "4b", 0.2369, 0.6744, 0.6128]], "relaxed_in": "r²SCAN+rVV10", "starting_structure": "a calculated one from the Open Quantum Materials Database"}, "values": {"conductivity_W_per_m_K": 1.2, "conductivity_by_axis_W_per_m_K": {"a": 1.2, "b": 1.1, "c": 1.3}, "isotopically_pure_conductivity_W_per_m_K": 1.2, "conductivity_in_100_nm_grains_W_per_m_K": 0.8, "conductivity_by_axis_within_one_100_nm_grain_W_per_m_K": {"a": 0.82, "b": 0.75, "c": 0.82}, "frequency_below_which_heat_is_carried_in_100_nm_grains_cm-1": {"50%": 30, "90%": 87}, "percent_of_heat_by_the_lowest_three_branches_in_100_nm_grains": 51, "lattice_thermal_diffusivity_mm2_per_s": 0.81, "isochoric_heat_capacity_MJ_per_m3_K": 1.5, "heat_carriers": {"median_free_path_nm": 55, "median_speed_km_per_s": 1.4, "median_lifetime_ps": 31, "percent_of_heat_capacity_that_carries_half_the_heat": 0.35}, "frequency_below_which_heat_is_carried_cm-1": {"50%": 21, "90%": 76}, "percent_of_heat_by_frequency_cm-1": {"0 to 10": 11, "10 to 20": 36, "20 to 30": 22, "30 to 40": 6, "40 to 50": 6, "50 to 60": 5, "60 to 70": 2, "70 to 80": 3, "80 to 90": 3, "90 to 100": 2, "over 100": 3}, "percent_of_heat_by_branch": {"1": 30, "2": 28, "3": 10, "4": 2, "5": 1, "6": 2, "7 to 48": 27}, "modes_that_carry_the_most_heat": [{"branch": 1, "at": "q = (0, 1/7, 0)", "equivalent_wavevectors": 2, "frequency_cm-1": 10, "speed_km_per_s": 1.5, "lifetime_ps": 190, "percent_of_heat": 3.7}, {"branch": 2, "at": "q = (0, 1/7, 1/9)", "equivalent_wavevectors": 4, "frequency_cm-1": 15, "speed_km_per_s": 2.0, "lifetime_ps": 66, "percent_of_heat": 3.5}, {"branch": 1, "at": "q = (1/7, 1/7, 0)", "equivalent_wavevectors": 4, "frequency_cm-1": 13, "speed_km_per_s": 1.4, "lifetime_ps": 120, "percent_of_heat": 3.4}, {"branch": 2, "at": "q = (1/7, 0, 1/9)", "equivalent_wavevectors": 4, "frequency_cm-1": 14, "speed_km_per_s": 2.0, "lifetime_ps": 69, "percent_of_heat": 3.4}, {"branch": 3, "at": "q = (0, 1/7, 0)", "equivalent_wavevectors": 2, "frequency_cm-1": 24, "speed_km_per_s": 3.4, "lifetime_ps": 32, "percent_of_heat": 3.3}, {"branch": 1, "at": "q = (1/7, 0, 0)", "equivalent_wavevectors": 2, "frequency_cm-1": 9, "speed_km_per_s": 1.5, "lifetime_ps": 200, "percent_of_heat": 3.2}, {"branch": 2, "at": "q = (1/7, 1/7, 1/9)", "equivalent_wavevectors": 8, "frequency_cm-1": 16, "speed_km_per_s": 1.8, "lifetime_ps": 41, "percent_of_heat": 3.0}, {"branch": 3, "at": "q = (1/7, 0, 0)", "equivalent_wavevectors": 2, "frequency_cm-1": 21, "speed_km_per_s": 3.5, "lifetime_ps": 32, "percent_of_heat": 2.8}], "heat_capacity_weighted_anharmonic_linewidth_percent_of_frequency": 3.9, "cubic_forces_at_classical_thermal_displacements_percent_of_harmonic": 23, "four_phonon_percent_of_heat_carrying_phonons_scattering": 29, "tunnelling_percent_of_conductivity": 10}, "ground_state": {"method": "r²SCAN+rVV10", "program": "dft", "energy_above_hull_meV_per_atom": 2, "magnetic_order": "none"}, "notes_on_the_results": {"notes": ["The conductivity would be 50% higher without four-phonon scattering, and unchanged in the relaxation-time approximation.", "Our own correction for the longest sound waves, which phono3py's mesh samples poorly, gives 17% of the conductivity.", "The grains' walls are taken to scatter every phonon. The conductivity in grains includes 0.12 W/(m K) of tunnelling, which was calculated again with the walls' scattering added to the modes' widths. The values by axis within one grain include tunnelling.", "Tunnelling isn't calculated again for the mean values without four-phonon scattering and with one isotope of each element, but is held at 0.12 W/(m K).", "By the fitted force constants, the lowest optical mode at Γ is 26 cm⁻¹, moving the atoms mostly along a, with 53% of its kinetic energy on Ag and 33% on Se (31% on Se3); and the lowest mode of the waves that double the cell, at q = (0, 1/2, 0), is 25 cm⁻¹, moving the atoms mostly along a, with 41% of its kinetic energy on Ag, 37% on Se (29% on Se3) and 14% on Cd. Under 40 cm⁻¹ the fit can be off by tens of cm⁻¹, and can hide a weak instability. A mode can be low because its atoms are heavy, so these shares needn't show which atom is held most loosely.", "A separate calculation of its harmonic spectrum, by frozen waves, found no imaginary mode at its own wavevectors."]}, "run_times": {"this_property": ["Drawing of randomly displaced supercells: 1 s on 4 vCPUs (AMD EPYC).", "r²SCAN+rVV10 single point, 90 runs: from 11 s (64 atoms, 3 k-points) to 2.3 min (80 atoms, 12 k-points) on 16 vCPUs, summing to 62 min.", "r²SCAN DFPT permittivity and Born charges with their ground state (16 atoms, 72 k-points, further k-points of its own for the field's response): 3.8 min on 16 vCPUs (Intel Xeon).", "phono3py and FourPhonon, phonon Boltzmann transport with three-phonon scattering and randomly sampled four-phonon processes, after a fit of force constants to given forces (16 atoms, 441 three-phonon q-points): 2.8 min on 16 vCPUs (AMD EPYC).", "Together these used 18 vCPU-hours."]}}